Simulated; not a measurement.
{"formula": "NbRu5Ga4", "space_group": "P4/mmm", "property": "magnetic ground state among collinear orders", "method": {"name": "r²SCAN", "program": "dft", "known_error": "On metals with no moment on V to Ni or in an f shell in our tests, it told rightly whether a magnet has a net moment or is an antiferromagnet in 4 of 7, gave moments to 7 of 18 that have no magnetic order, and made weak magnets' moments several times too large. Its competing phases and elements may have used any of our builds. Put on one zero, their energies agreed within 0.13 meV per atom in nine of ten, but about one magnetic run in fifty ended in another state."}, "notes": ["The moments are spins alone, and a site's is that within a sphere whose radius is about 0.4 of its atom's shortest bond.", "A label such as Ru1 counts that element's sites, in the structure's order."], "caution": "Some of these results are doubtful; see the notes after them.", "structure": {"cell": {"a": 3.065, "c": 14.905}, "sites": [["Nb", "1a", 0, 0, 0], ["Ru", "1d", 0.5, 0.5, 0.5], ["Ru", "2h", 0.5, 0.5, 0.1033], ["Ru", "2h", 0.5, 0.5, 0.3008], ["Ga", "2g", 0, 0, 0.2076], ["Ga", "2g", 0, 0, 0.4018]], "relaxed_in": "r²SCAN", "starting_structure": "a calculated one from the Alexandria database"}, "values": {"magnetic_order": "antiferromagnetic", "kind_of_order_is_decided_in_this_method": false, "net_moment_μB_per_formula_unit": 0.0, "site_moments_μB": {"Ru1": [0.14, -0.14], "Ru3": [0.06, -0.06]}, "list_of_orders": [{"order": "the ground state's order (spins opposed in all of the Ru1–Ru1 pairs at 14.90 Å)", "energy_meV_per_magnetic_atom": -2.0}, {"order": "no moments", "energy_meV_per_magnetic_atom": 0}]}, "ground_state": {"method": "r²SCAN", "program": "dft", "energy_above_hull_meV_per_atom": 68}, "notes_on_the_results": {"notes": ["By their coarse meshes of k-points, the list's energies can be several meV off.", "The magnetic order is undecided, since the lowest states are too close to rank with confidence. The values are for one of them. Spins are parallel out to 13.71 Å, and opposed in all of the Ru1–Ru1 pairs at 14.90 Å and in all at 15.22 Å. The spins form alternating (001) layers, 14.9 Å apart. Only some starts reach its moments, and DFT often gives such a metal moments that the real one lacks, so this one's may not be real.", "This is the lowest state found from eight collinear starts. The list's distances and energies, per magnetic atom, are from rougher runs with fewer k-points, on the structure relaxed from parallel spins. With the full k-points, and relaxed only where that promised a gain, this state lies 1.4 meV per magnetic atom below the state without moments. Relaxing this order promised next to no gain, so its structure is the one to which the parallel start relaxed. The atoms that count as magnetic here are 1/5 of the Ru."]}}